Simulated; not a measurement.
{"subject": "A step of wet etching: the Si–C bond of SiF₃–CH₃, attacked in water by OH⁻, with 1 further water molecule", "context": "The cluster is a free molecule that stands for one site of a low-k organosilicate, with no lattice to hold it. The etchant is met in TMAH, KOH and ammonia baths. Clusters and etchants are crossed systematically, so this needn't be a workable etch, and one step's rate isn't a film's etch rate.", "cluster_smiles": "F[Si:1](F)(F)[CH3:2]", "etchant_smiles": "[OH-:3]", "numbered_atoms": "1 is the centre, 2 leaves it, and 3 or an atom like it attacks. Protons on N, O, S and halogens are free to move, so the names are of the starting forms.", "total_charge": -1, "method": {"search": "A learned potential (OrbMol-v2), with a correction for the solvent that we fitted to DFT, searched at random for the complexes, intermediates and saddles, with protons passing directly or by way of the other molecules. It kept only paths on which the named etchant breaks the named bond, though a water may bind the centre too, and which leave the cluster's other bonds whole. So an attack by another of the molecules, on another bond or on a capping group may be faster. Most of that search ran on a quicker network that we taught to copy the potential, which then refined the lowest. All structures are closed shells, so no path by way of radicals, or of the solid's own electrons and holes, was searched.", "structures_and_vibrations": "B3LYP-D4 in PySCF, in a C-PCM continuum of water with SMD's radii (but at least 2 Å for metals), then converged the lowest candidates, followed each saddle downhill to both its ends by relaxations in short steps, and gave the vibrations, by differences of its forces. Its basis is def2-SVP on H to F, and def2-TZVP on heavier atoms without the main groups' f functions, with diffuse functions on N, chalcogens and halogens. Every structure, vibration and energy here is from DFT or beyond. ", "energies": "Final energies are single points by PySCF, in the def2-TZVPD basis with density fitting, in SMD's continuum of water at 25 °C, with SMD18's radii for Br and I and at least 2 Å for each metal. Elements past Kr have def2's scalar-relativistic core potentials, and there is no other relativity, no spin–orbit coupling and no counterpoise correction. The second continuum is C-PCM, with 1.2 times the van der Waals radii (1.32 Å for H, and at least 2.4 Å for metals) and no surface tensions. The values in a vacuum are on the same structures. There most ions with two or more negative charges don't bind their last electrons, which only the basis holds in. CCSD(T) is a composite estimate of its basis limit in a vacuum, with ωB97M-V's solvation energy added: Hartree–Fock in quadruple zeta, MP2's correlation extrapolated from triple and quadruple zeta (both by PySCF), and Psi4's DLPNO-CCSD(T) less its local MP2 in triple zeta, with its normal cut-offs, but for a tight one on pairs and looser ones on triples. The bases are jun-cc-pV(n+d)Z for H, B to F and Al to Cl, cc-pwCVnZ for the d block, and aug-cc-pwCVnZ less its highest diffuse shell for the heavier p block, with core potentials from Cu on. The d block's outer cores and the heavier p block's d shells are correlated, and other cores are frozen. On 14 small reactions of ours, the local approximation was 0.014 eV (0.6% of their mean size) from canonical CCSD(T) on average, and at most 0.04 eV (3%), and bound every complex a little too weakly.", "charges_and_bond_orders": "Charges, Wiberg's bond orders (both in intrinsic atomic orbitals) and frontier levels are ωB97M-V's in SMD. Atoms are numbered by their lines in that point's own structure, and angles are in degrees.", "free_energies": "A free energy adds to each method's energy the zero-point and thermal terms of a rigid rotor and harmonic oscillator, with Grimme's free-rotor entropy for soft modes, at 1 mol/L. Each state is the lowest arrangement that was found for it, with no symmetry number or entropy of conformers, so values are for one bond. Changes of conformer and of hydrogen bonds, the moves of protons away from an intermediate's centre or within the reactants' and products' complexes, and a metal's uptake of water are all taken to be fast.", "barriers_and_rates": "The barrier is the largest rise in free energy along the path, from the separate reactants, their complex, or any intermediate that is reached before that rise's top. B3LYP-D4, with estimated thermal terms, judges which minima off the path are so reached. But where such a minimum seemed deep enough to raise the barrier, and its way in lay within about 30 kJ/mol of that top, ωB97M-V at 25 °C settles it for all methods. Every method's barrier is along the path that is lowest by ωB97M-V, which needn't be its own lowest. Rates are Eyring's, with no tunnelling or recrossing. The continuum is that of pure water at 25 °C at every temperature, which is a rough stand-in for a hot or concentrated bath, and its own entropy is counted in the energy. Bringing molecules together costs a gas's entropy here, so a barrier from the separate reactants probably grows too fast with temperature, by roughly 15 kJ/mol in 100 K, and these rates give no reliable activation energy."}, "known_errors": "These calculations missed their check against measurements, in every method. On 31 measured rates of molecules in water, ωB97M-V's barriers are 13 kJ/mol (17%) off on average, which is over a hundredfold in rate. It orders 49 of 53 clearly different pairs of molecules' rates rightly, but its differences are about as far off as the measured ones are large. Against 19 etch rates of Si, Ge and their compounds, each taken as one site's barrier, it's 27 kJ/mol (30%) off, and orders only 16 of 21 clear pairs rightly, so it doesn't predict selectivities. Its 22 activation energies are 30 kJ/mol (51%) too low on average. No molecule tested an oxidation, fluoride's attack on Si, or any bond of Si or Ge but Si–O, and nothing tested HfO₂, ZrO₂, a low-k film or any III–V compound but AlN. The continuum alone hydrates a small ion too weakly, so with few waters the separate reactants lie too high, by tens of kJ/mol where there are none, and the levels above them are too low. The barrier can still be much higher, with so little water to carry a proton or hydrate the group that leaves. Water's own path also runs in such a bath, so a barrier above water's doesn't mean that this etchant slows the step. In our own tests, three new searches in place of the one, with an earlier and less thorough way of following them up, moved 102 barriers by 4 kJ/mol (6%) on average, 13 of them by over 10, and by at most 26. Converging and vibrating the structures again in a triple-zeta basis on every atom moved 21 smaller cases' barriers by 1.2 kJ/mol (1.4%) on average, and by at most 4. The forces leave out the grid's response. Adding it, on a finer grid, moved 34 structures' free energies by 0.3 kJ/mol on average (0.4% of a typical barrier), and by at most 3.", "separate_reactants": {"about": "The zero of every level is the cluster alone at 1 mol/L, and the etchant together with its waters at 1 mol/L, each in the continuum.", "cluster": {"centre": "Si2", "centre's_charge": 2.04, "centre's_neighbours": [{"atoms": "Si2–C1", "group": "CH₃, which leaves", "length_ang": 1.815, "bond_order": 0.85, "charge": -0.97}, {"atoms": "Si2–F3", "group": "F", "length_ang": 1.599, "bond_order": 0.65, "charge": -0.57, "hydrogen_bonds_accepted": 0, "angle_from_the_leaving_atom": 113}, {"atoms": "Si2–F4", "group": "F", "length_ang": 1.599, "bond_order": 0.65, "charge": -0.57, "hydrogen_bonds_accepted": 0, "angle_from_the_leaving_atom": 113}, {"atoms": "Si2–F5", "group": "F", "length_ang": 1.599, "bond_order": 0.65, "charge": -0.57, "hydrogen_bonds_accepted": 0, "angle_from_the_leaving_atom": 113}], "highest_filled_eV": -12.514, "lowest_empty_eV": 0.85}, "etchant_with_its_waters": {"molecules": "OH⁻ + H₂O", "highest_filled_eV": -9.357}}, "mechanism": "associative: the centre takes a new group, and the bond breaks afterwards", "lowest_path_found": [{"point": "the reactants' complex", "molecules": "SiCH₃F₃ + OH⁻ + H₂O", "free_energy_at_25_C_kJ_per_mol": {"ωB97M-V": 29.2, "PBE0-D3(BJ)": 30.0, "r²SCAN-D4": 27.2, "LC-ωPBE-D3(BJ)": 31.1, "CCSD(T)": 29.8, "ωB97M-V in C-PCM": 32.9}, "energy_without_thermal_terms_by_ωB97M-V_kJ_per_mol": -11.6, "centre": "Si2", "centre's_charge": 2.03, "centre's_neighbours": [{"atoms": "Si2–C5", "group": "CH₃, which leaves", "length_ang": 1.814, "bond_order": 0.85, "charge": -0.96}, {"atoms": "Si2–F1", "group": "F", "length_ang": 1.598, "bond_order": 0.65, "charge": -0.57, "hydrogen_bonds_accepted": 0, "angle_from_the_leaving_atom": 114}, {"atoms": "Si2–F3", "group": "F", "length_ang": 1.601, "bond_order": 0.65, "charge": -0.57, "hydrogen_bonds_accepted": 0, "angle_from_the_leaving_atom": 113}, {"atoms": "Si2–F4", "group": "F", "length_ang": 1.6, "bond_order": 0.65, "charge": -0.57, "hydrogen_bonds_accepted": 0, "angle_from_the_leaving_atom": 114}]}, {"point": "saddle 1", "what": "Between the two ends of its descents, Si2–O7 forms and H13 moves from O7 to O6.", "unstable_mode_per_cm": "51i", "that_mode_mostly_changes": ["Si2–O7"], "free_energy_at_25_C_kJ_per_mol": {"ωB97M-V": 31.6, "PBE0-D3(BJ)": 35.1, "r²SCAN-D4": 30.3, "LC-ωPBE-D3(BJ)": 36.2, "CCSD(T)": 33.7, "ωB97M-V in C-PCM": 30.6}, "energy_without_thermal_terms_by_ωB97M-V_kJ_per_mol": -9.5, "centre": "Si2", "centre's_charge": 2.01, "centre's_neighbours": [{"atoms": "Si2–C5", "group": "CH₃, which leaves", "length_ang": 1.818, "bond_order": 0.85, "charge": -0.96}, {"atoms": "Si2–F1", "group": "F", "length_ang": 1.599, "bond_order": 0.65, "charge": -0.57, "hydrogen_bonds_accepted": 0, "angle_from_the_leaving_atom": 116}, {"atoms": "Si2–F3", "group": "F", "length_ang": 1.599, "bond_order": 0.65, "charge": -0.57, "hydrogen_bonds_accepted": 0, "angle_from_the_leaving_atom": 117}, {"atoms": "Si2–F4", "group": "F", "length_ang": 1.611, "bond_order": 0.63, "charge": -0.59, "hydrogen_bonds_accepted": 0, "angle_from_the_leaving_atom": 109}, {"atoms": "Si2–O7", "group": "OH₂", "length_ang": 3.031, "bond_order": 0.06, "charge": -0.88, "hydrogen_bonds_accepted": 0, "angle_from_the_leaving_atom": 80}], "other_changing_bonds": [{"atoms": "O6–H13", "length_ang": 1.494, "bond_order": 0.24}, {"atoms": "O7–H13", "length_ang": 1.047, "bond_order": 0.63}]}, {"point": "intermediate 1", "what": "an adduct", "molecules": "SiCH₄OF₃⁻ + H₂O", "free_energy_at_25_C_kJ_per_mol": {"ωB97M-V": -74.9, "PBE0-D3(BJ)": -68.3, "r²SCAN-D4": -70.8, "LC-ωPBE-D3(BJ)": -73.7, "CCSD(T)": -72.9, "ωB97M-V in C-PCM": -95.1}, "energy_without_thermal_terms_by_ωB97M-V_kJ_per_mol": -128.2, "centre": "Si2", "centre's_charge": 1.92, "centre's_neighbours": [{"atoms": "Si2–C5", "group": "CH₃, which leaves", "length_ang": 1.869, "bond_order": 0.76, "charge": -0.94}, {"atoms": "Si2–F1", "group": "F", "length_ang": 1.659, "bond_order": 0.58, "charge": -0.61, "hydrogen_bonds_accepted": 0, "angle_from_the_leaving_atom": 118}, {"atoms": "Si2–F3", "group": "F", "length_ang": 1.723, "bond_order": 0.48, "charge": -0.67, "hydrogen_bonds_accepted": 0, "angle_from_the_leaving_atom": 95}, {"atoms": "Si2–F4", "group": "F", "length_ang": 1.746, "bond_order": 0.47, "charge": -0.68, "hydrogen_bonds_accepted": 0, "angle_from_the_leaving_atom": 92}, {"atoms": "Si2–O7", "group": "OH", "length_ang": 1.69, "bond_order": 0.68, "charge": -0.88, "hydrogen_bonds_accepted": 1, "angle_from_the_leaving_atom": 124}]}, {"point": "saddle 2", "what": "Between the two ends of its descents, Si2–O7 forms, Si2–C5 breaks and H12 moves from O7 to C5.", "unstable_mode_per_cm": "1449i", "that_mode_mostly_changes": ["C5–H12", "O7–H12"], "free_energy_at_25_C_kJ_per_mol": {"ωB97M-V": 70.5, "PBE0-D3(BJ)": 73.5, "r²SCAN-D4": 60.2, "LC-ωPBE-D3(BJ)": 72.3, "CCSD(T)": 81.5, "ωB97M-V in C-PCM": 53.0}, "energy_without_thermal_terms_by_ωB97M-V_kJ_per_mol": 15.0, "centre": "Si2", "centre's_charge": 1.94, "centre's_neighbours": [{"atoms": "Si2–C5", "group": "CH₃, which leaves", "length_ang": 2.188, "bond_order": 0.35, "charge": -0.92}, {"atoms": "Si2–F1", "group": "F", "length_ang": 1.686, "bond_order": 0.53, "charge": -0.64, "hydrogen_bonds_accepted": 0, "angle_from_the_leaving_atom": 169}, {"atoms": "Si2–F3", "group": "F", "length_ang": 1.707, "bond_order": 0.5, "charge": -0.66, "hydrogen_bonds_accepted": 0, "angle_from_the_leaving_atom": 88}, {"atoms": "Si2–F4", "group": "F", "length_ang": 1.686, "bond_order": 0.51, "charge": -0.65, "hydrogen_bonds_accepted": 0, "angle_from_the_leaving_atom": 89}, {"atoms": "Si2–O6", "group": "OH", "length_ang": 1.706, "bond_order": 0.65, "charge": -0.95, "hydrogen_bonds_accepted": 0, "angle_from_the_leaving_atom": 92}, {"atoms": "Si2–O7", "group": "OH₂", "length_ang": 1.912, "bond_order": 0.39, "charge": -0.81, "hydrogen_bonds_accepted": 0, "angle_from_the_leaving_atom": 78}], "other_changing_bonds": [{"atoms": "C5–H12", "length_ang": 1.428, "bond_order": 0.35}, {"atoms": "O7–H12", "length_ang": 1.205, "bond_order": 0.41}]}, {"point": "the products' complex", "molecules": "SiH₂O₂F₃⁻ + CH₄", "free_energy_at_25_C_kJ_per_mol": {"ωB97M-V": -177.6, "PBE0-D3(BJ)": -165.1, "r²SCAN-D4": -177.1, "LC-ωPBE-D3(BJ)": -173.6, "CCSD(T)": -178.4, "ωB97M-V in C-PCM": -198.6}, "energy_without_thermal_terms_by_ωB97M-V_kJ_per_mol": -228.8, "centre": "Si2", "centre's_charge": 2.0, "centre's_neighbours": [{"atoms": "Si2–C5", "group": "CH₄, which leaves", "length_ang": 4.051, "bond_order": 0, "charge": -0.67}, {"atoms": "Si2–F1", "group": "F", "length_ang": 1.649, "bond_order": 0.58, "charge": -0.61, "hydrogen_bonds_accepted": 0}, {"atoms": "Si2–F3", "group": "F", "length_ang": 1.695, "bond_order": 0.5, "charge": -0.66, "hydrogen_bonds_accepted": 0}, {"atoms": "Si2–F4", "group": "F", "length_ang": 1.727, "bond_order": 0.48, "charge": -0.67, "hydrogen_bonds_accepted": 0}, {"atoms": "Si2–O6", "group": "OH", "length_ang": 1.671, "bond_order": 0.7, "charge": -0.93, "hydrogen_bonds_accepted": 0}, {"atoms": "Si2–O7", "group": "OH", "length_ang": 1.672, "bond_order": 0.7, "charge": -0.93, "hydrogen_bonds_accepted": 0}]}], "barrier": {"at_25_C_kJ_per_mol": {"ωB97M-V": 145.4, "PBE0-D3(BJ)": 141.9, "r²SCAN-D4": 131.0, "LC-ωPBE-D3(BJ)": 146.1, "CCSD(T)": 154.4, "ωB97M-V in C-PCM": 148.1}, "range_over_the_methods_kJ_per_mol": 23.4, "that_range_as_percent_of_ωB97M-V's_barrier": 16, "by_ωB97M-V_it_runs": "from intermediate 1 to saddle 2", "its_parts_by_ωB97M-V_kJ_per_mol": {"energy_in_a_vacuum": 171.1, "the_continuum": -27.9, "zero_point_energy": -7.4, "thermal_enthalpy": -5.8, "minus_T_times_entropy": 15.5}, "the_same_rise_by_the_structures'_B3LYP-D4_kJ_per_mol": 163.4}, "rates": [{"celsius": 25, "barrier_by_ωB97M-V_kJ_per_mol": 145.4, "log10_of_the_rate_per_second_with_1_mol_per_L_of_etchant": {"ωB97M-V": -12.7, "PBE0-D3(BJ)": -12.1, "r²SCAN-D4": -10.2, "LC-ωPBE-D3(BJ)": -12.8, "CCSD(T)": -14.2, "ωB97M-V in C-PCM": -13.2}, "log10_of_the_dilute_rate_constant_from_the_separate_reactants_by_ωB97M-V_L_per_mol_s": 0.4}, {"celsius": 80, "barrier_by_ωB97M-V_kJ_per_mol": 147.5, "log10_of_the_rate_per_second_with_1_mol_per_L_of_etchant": {"ωB97M-V": -8.9, "PBE0-D3(BJ)": -8.4, "r²SCAN-D4": -6.8, "LC-ωPBE-D3(BJ)": -9.0, "CCSD(T)": -10.3, "ωB97M-V in C-PCM": -9.3}}], "net_reaction": {"about": "That bond's reaction with the neutral reagent, between separate molecules in the continuum with no explicit water, each at 1 mol/L but for water, which is pure. Against eight measured equilibria, ωB97M-V's net reactions are 28 kJ/mol (109%) too favourable for the four in which HF replaces a borate's OH, and 6 (47%) off on average for the rest.", "smiles": "C[Si](F)(F)F + O >> C + O[Si](F)(F)F", "free_energy_at_25_C_kJ_per_mol": {"ωB97M-V": -81.3, "PBE0-D3(BJ)": -76.2, "r²SCAN-D4": -86.6, "LC-ωPBE-D3(BJ)": -76.2, "CCSD(T)": -84.9, "ωB97M-V in C-PCM": -90.8}, "energy_without_thermal_terms_by_ωB97M-V_kJ_per_mol": -70.7}, "starts_in_the_search": 28704, "series": ["Si–CH₃, with OH or F on the centre, in which what changes is the number of F groups on the centre", "SiF₃ bound to an organic group, in which what changes is the group that leaves", "SiF₃ bound to a bridging C, in which what changes is the group that leaves", "SiF₃–CH₃ with each etchant"], "structures_ang": {"the separate cluster": ["C -0.373 -0.771 -0.523", "Si 0.302 0.623 0.422", "F 0.434 0.323 1.987", "F 1.766 1.061 -0.048", "F -0.587 1.948 0.321", "H 0.281 -1.651 -0.417", "H -0.444 -0.506 -1.590", "H -1.378 -1.027 -0.152"], "the reactants' complex": ["F -1.149 -0.862 -1.786", "Si -0.460 -1.393 -0.446", "F -0.618 -2.985 -0.507", "F -1.420 -0.935 0.748", "C 1.265 -0.867 -0.244", "O -0.460 1.879 1.835", "O -0.682 2.390 -0.644", "H 1.870 -1.236 -1.087", "H 1.326 0.231 -0.209", "H 1.673 -1.278 0.693", "H -0.861 1.007 1.961", "H -0.539 2.063 0.806", "H 0.056 1.985 -1.121"], "saddle 1": ["F -0.279 2.299 0.739", "Si 0.433 0.933 1.166", "F -0.693 -0.043 1.745", "F 1.244 1.357 2.492", "C 1.594 0.216 -0.037", "O -1.150 -2.239 -0.861", "O -1.467 0.270 -1.099", "H 2.406 0.936 -0.226", "H 1.097 -0.029 -0.983", "H 2.035 -0.699 0.388", "H -1.532 -2.706 -1.618", "H -2.319 0.474 -0.688", "H -1.369 -0.769 -1.017"], "intermediate 1": ["F -0.469 -1.513 1.608", "Si -0.511 -0.364 0.412", "F 0.803 -1.177 -0.351", "F -1.728 0.469 1.345", "C -1.695 -0.620 -1.012", "O 3.192 1.162 0.121", "O 0.496 0.984 0.562", "H -2.098 0.350 -1.346", "H -1.239 -1.126 -1.875", "H -2.557 -1.219 -0.673", "H 3.497 0.271 -0.103", "H 0.088 1.720 1.041", "H 2.220 1.062 0.269"], "saddle 2": ["F -1.600 0.805 1.689", "Si -0.495 0.079 0.643", "F -1.601 0.223 -0.650", "F 0.696 0.077 1.837", "C 1.037 -0.487 -0.813", "O -0.886 -1.552 0.954", "O 0.214 1.775 0.117", "H 1.722 0.089 -1.469", "H 0.431 -1.101 -1.493", "H 1.684 -1.128 -0.199", "H -1.571 -1.887 0.360", "H 0.745 0.870 -0.476", "H -0.375 2.238 -0.501"], "the products' complex": ["F -3.165 0.417 0.849", "Si -1.670 -0.158 0.460", "F -2.168 -1.720 0.893", "F -1.205 1.449 0.028", "C 2.245 0.058 -0.561", "O -0.514 -0.207 1.665", "O -1.419 -0.685 -1.107", "H 3.270 0.072 -0.958", "H 1.804 -0.938 -0.709", "H 1.635 0.808 -1.087", "H 2.262 0.292 0.513", "H 0.024 0.597 1.708", "H -1.099 0.015 -1.694"]}, "run_times": ["search by a learned potential (OrbMol-v2) plus a model of solvation, 3 runs (13 atoms): 879 to 1,105 s each on 16 vCPUs (AMD EPYC, Intel Xeon).", "convergence of saddles, with the descents to their ends, by B3LYP-D4 in C-PCM water, in PySCF, 4 runs (13 atoms): 271 to 331 s each on 4 vCPUs (AMD EPYC).", "relaxation of the lowest candidates by B3LYP-D4 in C-PCM water, in PySCF, 11 runs (3 to 13 atoms): 16 to 236 s each on 4 vCPUs (AMD EPYC).", "vibrations by B3LYP-D4 in C-PCM water, in PySCF, 10 runs (3 to 13 atoms): 7 to 541 s each on 4 vCPUs (AMD EPYC).", "search by a learned potential (OrbMol-v2) plus a model of solvation, 5 runs (3 to 8 atoms): 10 to 234 s each on 4 vCPUs (AMD EPYC).", "def2-TZVPD single points in PySCF, in four functionals in SMD water, and in ωB97M-V also in C-PCM and a vacuum, 10 runs (3 to 13 atoms): 18 to 216 s each on 4 vCPUs (AMD EPYC)."]}